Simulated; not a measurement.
{"formula": "Cs2AcNp3O12", "space_group": "C2/m", "property": "electric field gradients and quadrupole couplings", "method": {"name": "r²SCAN+U (U = 1 eV on Np)", "program": "dft", "known_error": "In our tests on 74 crystals, none a known magnet or with a U, 83 quadrupole couplings lay typically 10% from the measured ones, but small ones can be far off, and in four salts with nearly degenerate d orbitals Fe's Mössbauer splittings were mostly 1.6 to 3 times too large."}, "notes": ["The gradients are for atoms at rest. Vzz is the tensor's principal value of largest size. A coupling is the size of eQVzz/h, for the isotope's tabulated quadrupole moment Q (Stone, IAEA, INDC(NDS)-0833, 2021). A site's number counts its element's sites in the structure's order.", "Spin–orbit coupling is left out, which can move the gradients at and beside Np. In our tests it moved some heavy elements' by next to nothing, and Bi's in Bi₂Se₃ by over half.", "We haven't compared a gradient at Ac with measurement, so the known error doesn't cover it.", "The gradients are those of the magnetic state, whose order, uneven filling of the orbitals or slight distortion can give a site a gradient or an asymmetry that the structure's symmetry forbids. Where it makes a site's atoms differ, the largest is given. An NQR line leaves out the hyperfine field of that order, which would split it.", "The remaining notes are on the crystal's structure and ground state.", "The ground state's moments on neptunium are the spins alone, without the orbital moments that spin–orbit coupling brings. The real moments on neptunium, and their order, may be quite different, or they may vanish.", "With spin–orbit coupling a gap in r²SCAN+U is usually too narrow, so it needn't be nearer the real one than the gap without.", "r²SCAN+U can choose the wrong magnetic order, or give one to a crystal that really has none.", "With a U, an order of the f orbitals can distort a crystal far more than it really does."], "caution": "The crystal's structure or ground state is in some doubt; see the notes after the results.", "structure": {"cell": {"a": 12.815, "b": 8.018, "c": 7.229, "beta": 119.44}, "sites": [["Cs", "4i", 0.3907, 0, 0.6311], ["Ac", "2a", 0, 0, 0], ["Np", "2c", 0, 0, 0.5], ["Np", "4e", 0.25, 0.25, 0], ["O", "4i", 0.1343, 0, 0.477], ["O", "4i", 0.3111, 0, 0.0164], ["O", "8j", 0.0656, 0.1758, 0.7532], ["O", "8j", 0.1907, 0.1931, 0.1832]], "relaxed_in": "r²SCAN+U (U = 1 eV on Np)", "starting_structure": "a calculated one from the Alexandria database"}, "values": {"sites": {"Cs": {"Vzz_1e21_V_per_m2": 7.55, "asymmetry": 0.63, "isotope": "133Cs", "quadrupole_coupling_size_MHz": 0.626, "highest_NQR_line_MHz": 0.129}, "Ac": {"Vzz_1e21_V_per_m2": -20.9, "asymmetry": 0.72}, "Np1": {"Vzz_1e21_V_per_m2": null}, "Np2": {"Vzz_1e21_V_per_m2": null}, "O1": {"Vzz_1e21_V_per_m2": 3.58, "asymmetry": 0.17, "Vzz_axis": "towards a neighbouring Np", "isotope": "17O", "quadrupole_coupling_size_MHz": 2.21, "highest_NQR_line_MHz": 0.66}, "O2": {"Vzz_1e21_V_per_m2": -3.98, "asymmetry": 0.7, "Vzz_axis": "at 78° to its shortest bond (to Np)", "isotope": "17O", "quadrupole_coupling_size_MHz": 2.46, "highest_NQR_line_MHz": 0.685}, "O3": {"Vzz_1e21_V_per_m2": 2.75, "asymmetry": 0.59, "Vzz_axis": "towards a neighbouring Np", "isotope": "17O", "quadrupole_coupling_size_MHz": 1.7, "highest_NQR_line_MHz": 0.482}, "O4": {"Vzz_1e21_V_per_m2": 3.58, "asymmetry": 0.48, "Vzz_axis": "towards a neighbouring Np", "isotope": "17O", "quadrupole_coupling_size_MHz": 2.21, "highest_NQR_line_MHz": 0.638}}}, "ground_state": {"method": "r²SCAN+U", "program": "dft", "energy_above_hull_meV_per_atom": 0, "magnetic_order": "antiferromagnetic"}, "notes_on_the_results": {"notes": ["In 10²¹ V/m², Vzz comes out as +122 (asymmetry 0.52) at Np1 and +58.9 (asymmetry 0.21) at Np2. That isn't given as a value, since the f shell may be partly filled, and this calculation can't be relied on for which of its orbitals are filled.", "By Löwdin's projections, O1's p orbital along the axis of Vzz holds 1.42 electrons, and the two across it 1.54 each on average; O2's p orbital along the axis of Vzz holds 1.66 electrons, and the two across it 1.54 each on average; O4's p orbital along the axis of Vzz holds 1.45 electrons, and the two across it 1.58 each on average. These counts move charge from anions to cations, so they compare only between sites with like neighbours, and to about 0.03 electron. In our tests an imbalance of under 0.2 electron followed the gradient poorly.", "The remaining notes are on the crystal's structure and ground state.", "The crystal's relaxation moved far from the starting structure.", "The crystal's relaxation began in space group R-3m with 18 atoms in the primitive cell, and didn't keep that symmetry.", "The electrons with a U may settle in several states, and this is the lowest that a search found in this cell."]}, "run_times": {"this_property": ["r²SCAN+U single point with electric field gradients (18 atoms, 5×5×5 k-mesh, spin-polarised): 71 s on 16 vCPUs (AMD EPYC).", "r²SCAN+U single point (18 atoms, 5×5×5 k-mesh, spin-polarised): 45 s on 16 vCPUs (AMD EPYC).", "Together these used 31 vCPU-minutes."]}}